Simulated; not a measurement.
{"formula": "CeV2O6(IO3)", "space_group": "Pbcm", "property": "Bader charges", "method": {"name": "r²SCAN, with Bader's analysis of the density", "program": "our DFT code", "known_error": "In our tests on over 100 crystals, our DFT code's and VASP's mean charges of an element differed by 0.01 e in the median, and by about 0.3 e at most, in perchlorates, where our DFT code's match a calculation with all the electrons."}, "notes": ["Sites are numbered by element in the order of the structure's list, and are given only where an element's atoms differ by 0.05 e or more.", "A Bader charge is not an oxidation state: in a salt it's usually smaller, and in an alloy it also counts how the atoms share the space.", "Our own script averages the atoms' charges, and gives any maximum of the density on a bond between two like atoms of a non-metal or metalloid to those atoms.", "The values leave out spin–orbit coupling.", "The remaining notes are on the crystal's structure and ground state.", "r²SCAN leaves the 4f electron of trivalent Ce at the Fermi level, which can make an insulator a metal. A partly filled 4f shell has several states in r²SCAN, and a calculation can end in one that is up to 0.1 eV per atom above the lowest.", "Beside the open 4f shell of trivalent Ce, Eu or Yb, the gap in r²SCAN usually opens at the 4f levels, and was 4 to 8 times too narrow in our tests on five oxides.", "r²SCAN can choose the wrong magnetic order, or give one to a crystal that really has none."], "caution": "Some of these results are doubtful; see the notes after them.", "structure": {"cell": {"a": 7.04, "b": 14.449, "c": 7.247}, "sites": [["Ce", "4d", 0.153, 0.0483, 0.25], ["V", "4c", 0.4703, 0.25, 0], ["V", "4d", 0.1774, 0.7711, 0.25], ["I", "4d", 0.2953, 0.4423, 0.25], ["O", "4c", 0.7444, 0.25, 0], ["O", "4d", 0.0079, 0.6928, 0.25], ["O", "4d", 0.0801, 0.8749, 0.25], ["O", "4d", 0.4631, 0.7782, 0.25], ["O", "4d", 0.4749, 0.9957, 0.25], ["O", "8e", 0.1752, 0.51, 0.0707], ["O", "8e", 0.337, 0.1576, 0.0439]], "relaxed_in": "r²SCAN", "starting_structure": "a measured one from the Crystallography Open Database"}, "values": {"mean_charges_e": null}, "ground_state": {"method": "r²SCAN", "program": "our DFT code", "energy_above_hull_meV_per_atom": 22, "magnetic_order": "ferrimagnetic", "kind_of_order_is_decided_in_this_method": false}, "notes_on_the_results": {"notes": ["A run for this analysis departs from the ground state's: a moment differs by 1.68 μB. So one of the two isn't converged, or they are in different states. For that reason its figures, which follow, don't count as the crystal's values.", "Bader charges, in e, as each element's mean: Ce +2.36, V +2.29, I +2.75 and O −1.08.", "Where an element's atoms differ, their charges by site are: O1 −1.14, O2 −0.94, O3 −0.97, O4 −1.16, O5 −1.15, O6 −1.17 and O7 −0.99.", "The atoms' regions have mean volumes, in Å³, of: Ce 16.8, V 7.2, I 15.0 and O 15.3.", "The remaining notes are on the crystal's structure and ground state.", "The magnetic order is undecided, since the states that were compared may fill their orbitals differently. Its opposed Ce moments are equal, as in an antiferromagnet, and it counts as ferrimagnetic only because the cell that was calculated lacks the symmetry that relates their sites in the structure that is given.", "In its magnetic order, a distortion shifts atoms by up to 0.02 Å, which is averaged out in the structure that is given.", "The ground state's band edges weren't searched for again with spin–orbit coupling, so its gap with that may be too wide."]}, "run_times": {"this_property": ["Our DFT code, r²SCAN single point with Bader charges, with its SCF unconverged (104 atoms, 30 k-points, spin-polarised): 72 min on 16 vCPUs (Intel Xeon).", "Our DFT code, r²SCAN single point with Bader charges (104 atoms, 30 k-points, spin-polarised): 88 min on 32 vCPUs (Intel Xeon).", "Together these used 66 vCPU-hours."]}}